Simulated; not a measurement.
{"formula": "Ca3Ga3Ge3O14", "space_group": "P321", "property": "band gap", "method": {"name": "HSE06, without phonons or spin–orbit coupling", "program": "The DFT code, with its own PAW data", "known_error": "We have no test on such magnets, and in our tests on 44 magnetic insulators of 3d metals HSE06 missed the measured gap by 0.7 eV on average."}, "notes": ["The remaining notes are on the crystal's structure and ground state.", "Without a U, r²SCAN can turn an insulating oxide or halide with moments into a metal.", "r²SCAN can give a metal moments that are too large, or that the real one lacks, and can choose the wrong order."], "caution": "The crystal's structure or ground state is in some doubt; see the notes after the results.", "structure": {"cell": {"a": 8.138, "c": 4.973}, "sites": [["Ca", "3e", 0.4197, 0, 0], ["Ga", "3f", 0.7572, 0, 0.5], ["Ge", "1a", 0, 0, 0], ["Ge", "2d", "1/3", "2/3", 0.4568], ["O", "2d", "1/3", "2/3", 0.802], ["O", "6g", 0.0782, 0.2138, 0.7708], ["O", "6g", 0.1476, 0.6839, 0.3026]], "relaxed_in": "r²SCAN", "starting_structure": "a calculated one from the Materials Project"}, "values": {"band_gap_eV": 0.24, "gap_type": null, "least_direct_gap_eV": null, "sizes_of_the_largest_moments_within_atomic_spheres_μB": {"O": 0.26}}, "ground_state": {"method": "r²SCAN", "program": "dft", "energy_above_hull_meV_per_atom": 97, "band_gap_eV": 0.0, "magnetic_order": "ferromagnetic"}, "notes_on_the_results": {"notes": ["By itself the majority spin has a gap of 5.36 eV, and the minority spin one of 0.24.", "The band edges were sought over the whole zone, but the least direct gap wasn't.", "HSE06's state is the lowest that the DFT code found in a search among other orbitals, spin states and valences, in the ground state's cell and magnetic order.", "It lies 0.9 meV per atom below the state that HSE06 reaches without a search, which has no gap.", "So the result hangs on a very small difference in energy.", "Atoms of O whose moments are alike in size in r²SCAN, at about 0.13 μB, have from 0.07 to 0.26 μB in it.", "Its electrons have less symmetry than the structure, which wasn't relaxed in that state.", "A distortion would probably widen the gap.", "The search can miss a lower state, and doesn't try orders of the charges or orbitals that need a larger cell.", "The gap is from a k-mesh of 72 points, and changes by under 1% on one of 192.", "The remaining notes are on the crystal's structure and ground state.", "The ground state's Fermi level lies about 0.2 eV below a gap of about 3.9 eV, with 1 hole between them for every 23 atoms. A functional without exact exchange, or a high symmetry, can spread out a carrier that the real crystal traps."]}, "run_times": {"this_property": ["HSE06 single point (23 atoms, 72 k-points, spin-polarised): 2.0 min on 16 vCPUs (Intel Xeon).", "HSE06 search for a lower state of the electrons (23 atoms, 72 k-points, spin-polarised): 52 min on 16 vCPUs (Intel Xeon).", "HSE06 single point with a search for the band edges (23 atoms, 72 k-points, spin-polarised): 4.5 min on 16 vCPUs (Intel Xeon).", "HSE06 single point with a search for the band edges, on a denser k-mesh (23 atoms, 192 k-points, spin-polarised): 20 min on 16 vCPUs (Intel Xeon).", "Together these used 21 vCPU-hours."]}}